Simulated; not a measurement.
{"formula": "Nb6VPt", "space_group": "Pm-3", "property": "optical response and colour of a metal", "method": {"name": "r²SCAN", "program": "dft", "known_error": "In our tests on 21 metals, its reflectance near 633 nm missed the measured one by 4 percentage points in the median, but by 19 to 28 in copper, TiN and AuAl₂, and in an earlier test by 38 in VN."}, "notes": ["The spectrum is that of independent particles, without local fields or spin–orbit coupling. The free electrons' damping isn't calculated, but taken as 0.1 eV. The transitions between bands are smeared by 0.1 eV, and their lifetimes, which would smooth peaks and dips, are left out.", "A reflectance is a flat surface's at normal incidence, and the colour is that of its mirror reflection in daylight. They and ε are means over polarisations. The film is free-standing and has that mean ε, and the sunlight is AM1.5G. The sphere is far smaller than the wavelength, and a value for a range is a mean over photon energy.", "These are the figures of the magnetic order that is given, and can change much with that order. The plasma energy and colour can be far off if the moments are false.", "The lowest plasmon is taken as the first energy at which ε₁ rises through zero with an ε₂ under 2, or under 5 if that zero is sharp. The strongest peak of energy loss can lie far higher. Over 8 eV ε₁ often grazes zero, so the plasmon can be many eV wide, and another zero could have counted. Its energy hasn't been tested against measurement.", "The remaining notes are on the crystal's structure and ground state.", "r²SCAN can give a metal moments that are too large, or that the real one lacks, and can choose the wrong order."], "values": {"unscreened_plasma_energy_of_free_electrons_eV": 3.78, "lowest_plasmon_eV": 21.06, "interband_onset_eV": null, "reflectance_percent": {"450 nm": 61, "550 nm": 67, "633 nm": 67, "650 nm": 67}, "permittivity_at_633_nm": {"ε1": -9.0, "ε2": 36}, "interband_ε2": {"0.5 eV": 111, "0.75 eV": 70, "1 eV": 73, "1.25 eV": 57, "1.5 eV": 43, "2 eV": 35, "3 eV": 17, "5 eV": 12}, "plasmonic_quality_−ε1/ε2_at_633_nm": 0.25, "colour_CIELAB": {"L*": 85, "a*": -1, "b*": 5, "C*": 5}, "sunlight_absorbed_by_an_opaque_piece_percent": 32, "daylight_through_a_10_nm_film_percent": 13, "absorption_of_a_small_sphere_in_water_um2_per_um3": {"400 to 700 nm": 11, "700 to 1350 nm": 2.9}, "mean_interband_ε2_from_800_to_2500_nm": 67}, "structure": {"cell": {"a": 5.174}, "sites": [["Nb", "6f", 0.2485, 0, 0.5], ["V", "1a", 0, 0, 0], ["Pt", "1b", 0.5, 0.5, 0.5]], "relaxed_in": "r²SCAN", "starting_structure": "a calculated one from the Alexandria database"}, "ground_state": {"method": "r²SCAN", "program": "dft", "energy_above_hull_meV_per_atom": 20, "magnetic_order": "ferromagnetic"}, "notes_on_the_results": {"notes": ["The mean ε₁ first rises through zero at 0.77 eV, but with an ε₂ of 73 that is too damped to count as a plasmon. The lowest zero that is sharp, or has little loss, is the plasmon at 21.06 eV.", "Up to 8 eV, the mean ε₂ of the transitions between bands has a local peak of 14 at 4.6 eV. It is already over 1 at 0.3 eV, the lowest energy that is looked at, so no onset is given. A clear window, in which it stays under 1 just above the plasmon, is looked for only where the plasmon lies under 5 eV.", "The absorption of a small sphere of it in water has no strong, clear peak between 0.5 and 5 eV, but rises to 43 μm² per μm³ by 5 eV. The sphere's plasmon needs ε₁ near −3.5 and a small ε₂."]}, "run_times": {"this_property": ["r²SCAN single point with independent-particle optics (8 atoms, 864 k-points, 139 bands, k·p interpolation between the k-points, spin-polarised): 2.3 min on 4 vCPUs (AMD EPYC)."]}}